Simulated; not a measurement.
{"formula": "In3Ga7Sn2", "space_group": "P2/m", "property": "optical response and colour of a metal", "method": {"name": "r²SCAN", "program": "dft", "known_error": "In our tests on 21 metals, its reflectance near 633 nm missed the measured one by 4 percentage points in the median, but by 19 to 28 in copper, TiN and AuAl₂, and in an earlier test by 38 in VN."}, "notes": ["The spectrum is that of independent particles, without local fields or spin–orbit coupling. The free electrons' damping isn't calculated, but taken as 0.1 eV. The transitions between bands are smeared by 0.1 eV, and their lifetimes, which would smooth peaks and dips, are left out.", "A reflectance is a flat surface's at normal incidence, and the colour is that of its mirror reflection in daylight. They and ε are means over polarisations. The film is free-standing and has that mean ε, and the sunlight is AM1.5G. The sphere is far smaller than the wavelength, and a value for a range is a mean over photon energy.", "The lowest plasmon is taken as the first energy at which ε₁ rises through zero with an ε₂ under 2, or under 5 if that zero is sharp. The strongest peak of energy loss can lie far higher. Over 8 eV ε₁ often grazes zero, so the plasmon can be many eV wide, and another zero could have counted. Its energy hasn't been tested against measurement.", "The remaining notes are on the crystal's structure and ground state.", "r²SCAN puts grey tin, the reference for Sn, about 0.1 eV per atom too far below white tin, the metal (against the real difference in Mehl et al., arXiv:2010.07168). So a metal's formation energy can be about 0.1 eV too high for each Sn atom, as our fit to measured intermetallics also finds, with a wide scatter. That changes its energy above the hull only where elemental Sn is a competing phase."], "caution": "The crystal's structure or ground state is in some doubt; see the notes after the results.", "structure": {"cell": {"a": 4.094, "b": 4.017, "c": 16.701, "beta": 94.94}, "sites": [["In", "1a", 0, 0, 0], ["In", "2n", 0.2388, 0.5, 0.6024], ["Ga", "1e", 0.5, 0.5, 0], ["Ga", "2m", 0.2424, 0, 0.4499], ["Ga", "2m", 0.1564, 0, 0.8401], ["Ga", "2n", 0.329, 0.5, 0.1485], ["Sn", "2m", 0.3884, 0, 0.2783]], "relaxed_in": "r²SCAN", "starting_structure": "a calculated one from the Alexandria database"}, "values": {"unscreened_plasma_energy_of_free_electrons_eV": 7.28, "least_unscreened_plasma_energy_over_polarisations_eV": 6.95, "polarisation_of_plasmon_and_onset": "none, as they are those of the mean ε", "lowest_plasmon_eV": 12.81, "interband_onset_eV": null, "reflectance_percent": {"450 nm": 83, "550 nm": 83, "633 nm": 83, "650 nm": 83}, "permittivity_at_633_nm": {"ε1": -35, "ε2": 24}, "interband_ε2": {"0.5 eV": 197, "0.75 eV": 121, "1 eV": 76, "1.25 eV": 51, "1.5 eV": 36, "2 eV": 23, "3 eV": 8.8, "5 eV": 2.1}, "plasmonic_quality_−ε1/ε2_at_633_nm": 1.4, "colour_CIELAB": {"L*": 93, "a*": 0, "b*": 0, "C*": 0}, "sunlight_absorbed_by_an_opaque_piece_percent": 15, "daylight_through_a_10_nm_film_percent": 13, "width_of_hyperbolic_range_eV": 0.0, "absorption_of_a_small_sphere_in_water_um2_per_um3": {"400 to 700 nm": 5.6, "700 to 1350 nm": 1.4}, "mean_interband_ε2_from_800_to_2500_nm": 87}, "ground_state": {"method": "r²SCAN", "program": "dft", "energy_above_hull_meV_per_atom": 141, "magnetic_order": "none"}, "notes_on_the_results": {"notes": ["The free electrons' plasma energy is 7.28 eV (7.5 along b, 7.4 at 41° from a and 7.0 at 36° from c). With the transitions between bands, the lowest plasmon lies at 12.81 eV, where the mean ε₁ rises through zero and ε₂, with the free electrons' part, is 0.14.", "The mean ε₂ of the transitions between bands is already over 1 at 0.3 eV, the lowest energy that is looked at, so no onset is given. A clear window, in which it stays under 1 just above the plasmon, is looked for only where the plasmon lies under 5 eV.", "At 633 nm, depending on the polarisation, the reflectance runs from 80 to 90%, a contrast of 10 points.", "The absorption of a small sphere of it in water has no strong, clear peak between 0.5 and 5 eV, but rises to 73 μm² per μm³ by 5 eV. The sphere's plasmon needs ε₁ near −3.5 and a small ε₂.", "The remaining notes are on the crystal's structure and ground state.", "The crystal's relaxation moved far from the starting structure."]}, "run_times": {"this_property": ["r²SCAN single point with independent-particle optics (12 atoms, 216 k-points, 161 bands, k·p interpolation between the k-points): 63 s on 16 vCPUs (AMD EPYC)."]}}